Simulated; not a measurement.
{"formula": "Cs5InBr6", "space_group": "C2/m", "property": "spin–orbit splittings at the band edges", "method": {"name": "r²SCAN with spin–orbit coupling", "program": "dft", "known_error": "In our tests on 11 semiconductors with no atom heavier than tellurium, r²SCAN's split-off energies were typically 5% under the measured ones (in Carrier and Wei, arXiv:cond-mat/0403409), while its gaps are usually too narrow, and its spin splittings have had only one test against measurement (Sakano et al., arXiv:1205.3005)."}, "notes": ["The bands, and so the gap, were made self-consistent with spin–orbit coupling, with no atom moved.", "The crystal has an inversion, which with time reversal keeps every level twofold, so no band's spins are split.", "Coordinates of k are in the reciprocal axes of the conventional cell.", "The remaining notes are on the crystal's structure and ground state.", "The gap of a halide in r²SCAN+rVV10 is typically 25 to 35% too narrow, by our tests."], "values": {"r²SCAN_gap_without_the_coupling_eV": 4.07, "r²SCAN_gap_with_the_coupling_eV": 4.02, "valence_top_at": "zone-boundary point k = (0, 0, 0.5)", "conduction_bottom_at": "zone-boundary point k = (0, 0, 0.5)", "valence_spin_splitting_meV": 0, "valence_spin_splitting_coefficient_α_eV_Å": 0, "conduction_spin_splitting_meV": 0, "conduction_spin_splitting_coefficient_α_eV_Å": 0}, "structure": {"cell": {"a": 8.708, "b": 15.078, "c": 8.704, "beta": 109.54}, "sites": [["Cs", "2a", 0, 0, 0], ["Cs", "4g", 0, 0.3294, 0], ["Cs", "4h", 0, 0.1654, 0.5], ["In", "2d", 0, 0.5, 0.5], ["Br", "4i", 0.2652, 0, 0.7438], ["Br", "8j", 0.2378, 0.3414, 0.7392]], "relaxed_in": "r²SCAN+rVV10", "starting_structure": "a calculated one from the Alexandria database"}, "ground_state": {"method": "r²SCAN+rVV10", "program": "dft", "energy_above_hull_meV_per_atom": 62, "magnetic_order": "none"}, "notes_on_the_results": {"notes": ["Without the coupling, neither edge is a threefold level that lies clear of the other bands, so no split-off energy is given."]}, "run_times": {"this_property": ["r²SCAN single point, 2 runs (12 atoms): 11 s (3×3×3 k-mesh) and 30 s (80 k-points) on 4 vCPUs (Intel Xeon).", "r²SCAN single point with band energies, 2 runs (12 atoms, 3×3×3 k-mesh): 9 s (bands at 77 k-points) and 12 s (bands at 44 k-points) on 16 vCPUs (Intel Xeon).", "r²SCAN single point with band energies (12 atoms, 3×3×3 k-mesh, bands at 17 k-points): 22 s on 4 vCPUs (Intel Xeon).", "r²SCAN+SOC single point with band energies (12 atoms, 3×3×3 k-mesh, with a search for the band edges over many further k-points): 19 s on 16 vCPUs (Intel Xeon).", "Together these used 15 vCPU-minutes."]}}